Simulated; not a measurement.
{"property": "the formation energy and dipole of a step, from a vicinal face", "crystal": "hcp Ru", "terrace": "(0001)", "step": "the close-packed steps (A and B in turn)", "vicinal_face": "(01-14)", "PBEsol_sizes_ang": {"terraces' width": 4.65, "step's period": 2.69, "step's height": 2.12}, "series": ["The close-packed steps (A and B in turn) on Ru(0001), by the terraces' width", "The close-packed steps (A and B in turn) between (0001) terraces, on the (01-14) faces of hcp crystals, by the crystal"], "method": "Plane-wave PAW DFT in VASP 6.6.1, in r²SCAN+rVV10, PBEsol, RPBE and LDA, with the dataset Ru (made for PBE), a cutoff of 400 eV and 0.3 eV of first-order Methfessel–Paxton smearing, from which the energies are extrapolated to none. In rVV10, b is 11.95. PBEsol relaxed the atoms, keeping their symmetry, until no force passed 0.009 eV/Å, with rough real-space projectors and 33 k-points in the whole zone. Each method's energy is a single point on that structure, stretched to the method's own bulk lattice, on 150 k-points in PBEsol and as dense a mesh in the others. Each slab's energy includes a small correction for the truncation of its Ewald sum. The runs have no spin. There is no spin–orbit, zero-point or thermal term. No reconstruction was tried, though some real faces and edges have one.", "definitions": "A vicinal face is a regular staircase of terraces and steps, each one layer high. The step's energy is the face's energy less that of its terraces, for each period or length of step, so it includes the steps' interaction at this spacing. The terraces' part is read from a straight line through the energies of relaxed flat slabs of 4 to 12 layers, whose single points have 1681 k-points, at as many Ru atoms for the area projected on the terrace. That fit, and the mean that gives the terrace's work function, weight the thicker slabs more. The crystal's two sorts of layer take turns, so the values are means over the two steps of a cell. The dipole is the fall in the work function from the flat terrace's, times the face's area for each period of step and the vacuum's permittivity, and is positive with its positive end outward. Each slab was cut from the bulk crystal with a centre of inversion, so that its two faces are alike, and no atom is held. Lengths are in Å, and atoms are listed from the outermost in. Neighbours are those within 3.15 Å as cut. An atom's move and the mean change in its distances to them are from the slab as cut. Its d centre is the mean energy of its filled d states, relative to the Fermi level.", "known_errors": "This method missed our check against 13 measured step energies, some of which are free energies at high temperature. r²SCAN+rVV10's median error was 17% (PBEsol 11%, LDA 14%, RPBE 41%), within our mark of 20%, but only 61% of clearly different pairs came in the right order, where we asked for 80%. Its eight values on Cu, Ag, Pt and Pb were all within 20%, and two on TiN(100) within 31%. On Nb(110) it was five times the measured value, whose surface probably held oxygen. Its dipoles were 28% under the measured one on Cu(111), and 76% under on Pt(111). In PBEsol tests, steps' energies on Cu(111), Cu(100), Ru(0001), Mo(110) and Ir(111) stayed within ±1.5% in slabs 16 to 24 Å thick. Al's were up to 17% higher at 18 Å than at 24 Å with a denser k-mesh and wider smearing, and their dipoles were up to 3.5 times as large, or of the other sign. From 24 to 36 Å, four of Al's then stayed within ±3%, though their dipoles still moved by 10 to 28%. One on Ir(110) varied by ±9% from 18 to 30 Å, one on Pb(100) by ±10% from 18 to 24 Å, and one on Pb(111) by ±13% from 18 to 36 Å. On wide terraces of Cu and Ag, a k-mesh 1.7 times as dense each way moved them by 1 to 3%. Relaxing in each method moved those on Cu, Ru, Mo and TiN(100) by at most 0.5%. None of 13 steps found a lower structure when shaken in a cell twice as long.", "step_energy_meV_per_period": {"r²SCAN+rVV10": 640, "PBEsol": 638, "RPBE": 528, "LDA": 664}, "step_energy_meV_per_ang": {"r²SCAN+rVV10": 236.9, "PBEsol": 237.6, "RPBE": 193.7, "LDA": 248.3}, "agreement": "The methods agree on its sign, and their range is 22% of their mean.", "changes_in_PBEsol's_energy_per_period_in_numerical_checks": {"a slab about 13 Å thick in place of 18": "-30 meV (5%)", "a k-mesh about 1.25 times as coarse each way": "+1 meV (0%)", "the two flat slabs of the nearest thicknesses in place of the line through all": "-6 meV (1%)"}, "trial_with_spin": "In r²SCAN+rVV10, on the relaxation's k-mesh and begun with 1 μB on each transition-metal atom, the thinner slab kept no moment over 0.05 μB.", "vicinal_face's_surface_energy_J_per_m2": {"r²SCAN+rVV10": 3.633, "PBEsol": 3.5, "RPBE": 2.775, "LDA": 3.685}, "vicinal_face's_work_function_eV": {"r²SCAN+rVV10": 4.59, "PBEsol": 4.62, "RPBE": 4.34, "LDA": 4.87}, "step_dipole_debye_per_period": {"r²SCAN+rVV10": 0.191, "PBEsol": 0.187, "RPBE": 0.176, "LDA": 0.182}, "change_in_PBEsol's_dipole_on_the_thinner_slab": "+0.002 debye (1%)", "in_PBEsol": {"missing_neighbours_per_period_beyond_the_terraces'": 2.0, "estimate_from_the_terrace's_energy_and_square_roots_of_neighbour_counts_meV_per_period": 883, "fall_in_the_step's_energy_by_relaxation_meV_per_period": 101, "slab": {"face": "(01-14)", "atoms": {"Ru": 34}, "thickness_in_the_terrace's_layers": 8.5, "cell_ang": [[2.687, 0.0, 0.0], [0.0, 10.225, 0.0], [0.0, 0.0, 27.7]], "upper_face's_atoms_that_lack_neighbours": ["Ru at 2.02 4.48 21.56; 7 neighbours; moved by +0.00 -0.03 -0.16; bonds -2.4%; d centre -2.53 eV", "Ru at 0.67 8.87 21.27; 7 neighbours; moved by +0.00 -0.05 -0.12; bonds -2.7%; d centre -2.62 eV", "Ru at 0.67 2.45 20.68; 9 neighbours; moved by +0.00 +0.06 -0.07; bonds -1.7%; d centre -2.88 eV", "Ru at 2.02 6.85 20.44; 10 neighbours; moved by +0.00 +0.05 +0.00; bonds -0.9%; d centre -3.02 eV", "Ru at 2.02 0.29 19.84; 11 neighbours; moved by +0.00 +0.02 +0.05; bonds +0.0%; d centre -3.07 eV"]}}, "terrace's_surface_energy_J_per_m2": {"r²SCAN+rVV10": 3.179, "PBEsol": 3.027, "RPBE": 2.391, "LDA": 3.19}, "terrace's_work_function_eV": {"r²SCAN+rVV10": 5.11, "PBEsol": 5.14, "RPBE": 4.81, "LDA": 5.37}, "bulk_lattices_ang": {"r²SCAN+rVV10": {"a": 2.701, "c": 4.253}, "PBEsol": {"a": 2.687, "c": 4.235}, "RPBE": {"a": 2.728, "c": 4.299}, "LDA": {"a": 2.675, "c": 4.219}}, "run_times": ["r²SCAN+rVV10 fit of a bulk lattice, in VASP (2 atoms): 517 s on 16 vCPUs (AMD EPYC).", "PBEsol fit of a bulk lattice, in VASP (2 atoms): 189 s on 16 vCPUs (AMD EPYC).", "RPBE fit of a bulk lattice, in VASP (2 atoms): 158 s on 16 vCPUs (AMD EPYC).", "LDA fit of a bulk lattice, in VASP (2 atoms): 156 s on 16 vCPUs (AMD EPYC).", "PBEsol relaxation of a slab, in VASP (34 atoms): 485 s on 32 vCPUs (AMD EPYC).", "r²SCAN+rVV10 single point of a slab, in VASP (34 atoms): 1,524 s on 32 vCPUs (AMD EPYC).", "PBEsol relaxation of a slab, in VASP, 10 runs (4 to 24 atoms): 42 to 439 s each on 16 vCPUs (AMD EPYC, Intel Xeon).", "r²SCAN+rVV10 single point of a slab, in VASP, 10 runs (4 to 24 atoms): 128 to 954 s each on 16 vCPUs (AMD EPYC).", "PBEsol single point of a slab, in VASP, 2 runs (34 atoms): 677 to 846 s each on 32 vCPUs (AMD EPYC).", "PBEsol single point of a slab, in VASP, 10 runs (4 to 24 atoms): 56 to 566 s each on 16 vCPUs (AMD EPYC).", "RPBE single point of a slab, in VASP (34 atoms): 669 s on 32 vCPUs (AMD EPYC).", "RPBE single point of a slab, in VASP, 9 runs (4 to 12 atoms): 51 to 303 s each on 16 vCPUs (AMD EPYC).", "LDA single point of a slab, in VASP (34 atoms): 1,113 s on 32 vCPUs (AMD EPYC).", "LDA single point of a slab, in VASP, 9 runs (4 to 12 atoms): 35 to 396 s each on 16 vCPUs (AMD EPYC)."]}